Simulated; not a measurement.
{"formula": "Co2GaGe", "space_group": "P4/mmm", "property": "plasma frequency and Fermi velocity", "method": {"name": "r²SCAN", "program": "The DFT code and BoltzTraP2 26.3.1", "known_error": "In our tests on 28 metals, its plasma frequencies missed the measured ones by 13% in the median and were mostly too high, most of all in the magnets Fe and FeSn, at 1.7 and 2.6 times the measured."}, "notes": ["BoltzTraP2 interpolated the bands from 385 irreducible k-points. The sums over the Fermi surface are at 300 K, without spin–orbit coupling. The plasma frequency is Drude's, unscreened. All electrons are taken to have one mean free path λ, which isn't calculated. Correlations that make electrons heavier are left out.", "These are the figures of the magnetic order that is given, and can change much with that order.", "The remaining notes are on the crystal's structure and ground state.", "r²SCAN puts the magnetic metals Cr, Fe and Co too low in energy beside many of their compounds, so one that has been made can seem unstable, most of all where that element is among its competing phases.", "r²SCAN can give a metal moments that are too large, or that the real one lacks, and can choose the wrong order."], "structure": {"cell": {"a": 4.051, "c": 2.872}, "sites": [["Co", "2e", 0, 0.5, 0.5], ["Ga", "1a", 0, 0, 0], ["Ge", "1c", 0.5, 0.5, 0]], "relaxed_in": "r²SCAN", "starting_structure": "a calculated one from the Alexandria database"}, "values": {"plasma_frequency_eV": 5.58, "rms_fermi_velocity_1e5_m_per_s": 6.6, "resistivity_times_mean_free_path_1e-16_ohm_m2": 10.8, "lowest_plasma_frequency_eV": 5.58, "highest_plasma_frequency_eV": 5.59, "resistivity_times_mean_free_path_along_best_axis_1e-16_ohm_m2": 10.8, "resistivity_times_mean_free_path_along_worst_axis_1e-16_ohm_m2": 10.9, "spin_polarisation_of_current_percent": 48}, "ground_state": {"method": "r²SCAN", "program": "dft", "energy_above_hull_meV_per_atom": 90, "magnetic_order": "ferromagnetic"}, "notes_on_the_results": {"notes": ["The plasma frequency is 5.58 eV in the ab plane and 5.59 along c, with a root mean square of 5.58.", "The resistivity times λ is 10.8 × 10⁻¹⁶ Ω m² in the ab plane and 10.9 along c, with a harmonic mean of 10.8.", "The mean plasma frequency is 4.81 eV for the majority spin and 2.84 eV for the minority spin, which add in squares. In these sums the two spins have 0.20 and 0.12 states per eV and atom, with root-mean-square velocities of 7.23 and 5.44 × 10⁵ m/s. With one relaxation time, the current's spin polarisation is 48%, in favour of the majority spin."]}, "run_times": {"this_property": ["r²SCAN single point with band energies (4 atoms, 4,096 k-points, bands at 150 k-points, spin-polarised): 29 s on 4 vCPUs (AMD EPYC).", "r²SCAN single point with band energies, 2 runs (4 atoms, 4,096 k-points, spin-polarised): 13 s (bands at 320 k-points) and 20 s (bands at 385 k-points) on 16 vCPUs.", "BoltzTraP2, band interpolation and Boltzmann transport, 2 runs (4 atoms): 11 s (6 bands, 150 irreducible k-points) and 13 s (7 bands, 385 irreducible k-points) on 4 vCPUs (Intel Xeon).", "Together these used 12 vCPU-minutes."]}}